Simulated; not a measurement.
{"formula": "Mg(N3)2·6H2O", "space_group": "Fmmm", "property": "spin–orbit splittings at the band edges", "method": {"name": "r²SCAN with spin–orbit coupling", "program": "dft", "known_error": "In our tests on 11 semiconductors with no atom heavier than tellurium, r²SCAN's split-off energies were typically 5% under the measured ones (in Carrier and Wei, arXiv:cond-mat/0403409), while its gaps are usually too narrow, and its spin splittings have had only one test against measurement (Sakano et al., arXiv:1205.3005)."}, "notes": ["The bands, and so the gap, were made self-consistent with spin–orbit coupling, with no atom moved.", "The crystal has an inversion, which with time reversal keeps every level twofold, so no band's spins are split.", "Coordinates of k are in the reciprocal axes of the conventional cell.", "The remaining notes are on the crystal's structure and ground state.", "r²SCAN makes azides too stable beside N₂. So an azide can seem stable though the real one would release energy by giving off N₂.", "In a crystal of molecules, the gap in r²SCAN+rVV10 was typically 35 to 45% narrower than by G₀W₀ in our tests."], "values": {"r²SCAN_gap_without_the_coupling_eV": 5.08, "r²SCAN_gap_with_the_coupling_eV": 5.08, "valence_top_at": "zone-boundary point k = (0, 1, 1)", "conduction_bottom_at": "near k = (0.47, 0, 0)", "valence_spin_splitting_meV": 0, "valence_spin_splitting_coefficient_α_eV_Å": 0, "conduction_spin_splitting_meV": 0, "conduction_spin_splitting_coefficient_α_eV_Å": 0}, "structure": {"cell": {"a": 6.252, "b": 11.356, "c": 13.078}, "sites": [["Mg", "4a", 0, 0, 0], ["O", "8h", 0, 0.178, 0], ["O", "16n", 0.2278, 0, 0.1159], ["N", "8c", 0, 0.25, 0.25], ["N", "16m", 0, 0.1896, 0.3226], ["H", "16m", 0, 0.2291, 0.0604], ["H", "32p", 0.192, 0.0685, 0.3608]], "relaxed_in": "r²SCAN+rVV10", "starting_structure": "a calculated one from the Materials Project"}, "ground_state": {"method": "r²SCAN+rVV10", "program": "dft", "energy_above_hull_meV_per_atom": 152, "magnetic_order": "none"}, "notes_on_the_results": {"notes": ["Without the coupling, neither edge is a threefold level that lies clear of the other bands, so no split-off energy is given."]}, "run_times": {"this_property": ["r²SCAN single point (25 atoms, 45 k-points): 11 s on 4 vCPUs (Intel Xeon).", "r²SCAN single point (25 atoms, 192 k-points): 7 s on 16 vCPUs (Intel Xeon).", "r²SCAN single point with band energies (25 atoms, 45 k-points, bands at 60 k-points): 13 s on 16 vCPUs (Intel Xeon).", "r²SCAN single point with band energies (25 atoms, 45 k-points, bands at 15 k-points): 10 s on 4 vCPUs (Intel Xeon).", "r²SCAN+SOC single point with band energies (25 atoms, 45 k-points, with a search for the band edges over many further k-points): 15 s on 16 vCPUs (Intel Xeon).", "Together these used 11 vCPU-minutes."]}}